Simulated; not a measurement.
{"formula": "Mg2Pd4In3", "space_group": "P-3m1", "property": "electric field gradients and quadrupole couplings", "method": {"name": "r²SCAN", "program": "our DFT code", "known_error": "In our tests on 74 crystals, 83 quadrupole couplings of various elements lay typically 10% from the measured ones, and within 25% four times in five, though small ones can be far off."}, "notes": ["The gradients are for atoms at rest. Vzz is the tensor's principal value of largest size. A coupling is the size of eQVzz/h, for the isotope's tabulated quadrupole moment Q (Stone, IAEA, INDC(NDS)-0833, 2021). A site's number counts its element's sites in the structure's order.", "Spin–orbit coupling is left out, which can move the gradients at and beside In. In our tests it moved some heavy elements' by next to nothing, and Bi's in Bi₂Se₃ by over half."], "caution": "Some of these results are doubtful; see the notes after them.", "structure": {"cell": {"a": 4.572, "c": 8.676}, "sites": [["Mg", "2d", "1/3", "2/3", 0.2093], ["Pd", "2c", 0, 0, 0.3253], ["Pd", "2d", "1/3", "2/3", 0.8951], ["In", "1a", 0, 0, 0], ["In", "2d", "1/3", "2/3", 0.5815]], "relaxed_in": "r²SCAN", "starting_structure": "a calculated one from the Alexandria database"}, "values": {"sites": {"Mg": {"Vzz_1e21_V_per_m2": 0.52, "asymmetry": 0.0, "isotope": "25Mg", "quadrupole_coupling_size_MHz": 2.49, "highest_NQR_line_MHz": 0.747}, "Pd1": {"Vzz_1e21_V_per_m2": -1.58, "asymmetry": 0.0, "isotope": "105Pd", "quadrupole_coupling_size_MHz": 25.2, "highest_NQR_line_MHz": 7.56}, "Pd2": {"Vzz_1e21_V_per_m2": null}, "In1": {"Vzz_1e21_V_per_m2": 1.04, "asymmetry": 0.0, "Vzz_axis": "along c (towards a neighbouring Pd)", "isotope": "115In", "quadrupole_coupling_size_MHz": 19.5, "highest_NQR_line_MHz": 3.25}, "In2": {"Vzz_1e21_V_per_m2": 1.27, "asymmetry": 0.0, "Vzz_axis": "along c (towards a neighbouring Pd)", "isotope": "115In", "quadrupole_coupling_size_MHz": 23.8, "highest_NQR_line_MHz": 3.97}}}, "ground_state": {"method": "r²SCAN", "program": "our DFT code", "energy_above_hull_meV_per_atom": 64, "magnetic_order": "none"}, "notes_on_the_results": {"notes": ["In 10²¹ V/m², Vzz comes out as −0.25 (asymmetry 0.00) at Pd2. That isn't given as a value, since it changes much with the k-points.", "At In1, a coarser mesh of k-points changes the gradient by 9%.", "At In2, a coarser mesh of k-points changes the gradient by 17%.", "By Löwdin's projections, In1's p orbital along the axis of Vzz holds 0.87 electrons, and the two across it 0.89 each on average; In2's p orbital along the axis of Vzz holds 0.85 electrons, and the two across it 0.79 each on average. These counts move charge from anions to cations, so they compare only between sites with like neighbours, and to about 0.03 electron. In our tests an imbalance of under 0.2 electron followed the gradient poorly.", "The gradient at Pd1 is what is left of large parts that cancel. In our repeats of gradients over 0.3 × 10²¹ V/m² that passed our other checks, our DFT code's and VASP's sizes differed by over a quarter at 3 of 36 sites of Pd and 12 of 55 of Pt.", "At Mg and Pd1, a coarser mesh of k-points may change the gradient by up to a quarter, or by 0.04 × 10²¹ V/m² where it is small."]}, "run_times": {"this_property": ["Our DFT code, r²SCAN single point with electric field gradients, 2 runs (9 atoms): 9 s (1,536 k-points) and 14 s (3,087 k-points) on 16 vCPUs (AMD EPYC).", "Our DFT code, r²SCAN single point (9 atoms, 726 k-points): 32 s on 4 vCPUs (Intel Xeon).", "Together these used 8.3 vCPU-minutes."]}}